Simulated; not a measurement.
{"formula": "VOCl", "space_group": "Pmmn", "property": "the gap and the moments in a hybrid functional", "method": {"name": "a hybrid functional, starting from the crystal as relaxed in r²SCAN+U+rVV10 (U = 1 eV on V)", "program": "dft", "settings": {"hybrid": "B3LYP"}, "run_in": "B3LYP", "as_run": ["The DFT code calculated the crystal as relaxed in r²SCAN+U+rVV10, with no atom moved and in its magnetic order, in B3LYP, which has 20% exact exchange at every range, with parameters fitted to molecules."], "in_general": "Bands and any moments are made self-consistent in the hybrid from the ground state's magnetic order, with atoms held and without spin–orbit coupling. The less a crystal screens, the more exact exchange it needs. In our tests against 125 nonmagnetic solids' measured gaps, HSE06 was mostly nearer where PBE0 gave under 5 eV, which averaged 0.5 too wide. PBE0 was nearer above. Beyond 6.5 eV both fell short. The DFT code gives the levels and the moments, and our own scripts find the band edges among them."}, "structure": {"origin_choice": 2, "cell": {"a": 3.31, "b": 3.753, "c": 7.917}, "sites": [["V", "2a", 0.25, 0.25, 0.1166], ["O", "2b", 0.25, 0.75, 0.0457], ["Cl", "2b", 0.25, 0.75, 0.6687]], "relaxed_in": "r²SCAN+U+rVV10 (U = 1 eV on V)", "starting_structure": "a measured one from the Crystallography Open Database"}, "values": {"band_gap_by_B3LYP_in_eV": 3.16}, "notes_on_the_results": {"notes": ["The DFT code calculated the crystal as relaxed in r²SCAN+U+rVV10, with no atom moved and in its magnetic order, in B3LYP, which has 20% exact exchange at every range, with parameters fitted to molecules.", "Band gap (B3LYP): 3.16 eV, indirect. The least direct gap is 3.25 eV. That is in the zone of the magnetic cell, which is twice as large as the crystal's primitive cell and folds its bands. r²SCAN+U+rVV10's own gap is 1.56 eV, and its least direct gap is 1.62 eV.", "Moments in B3LYP: V 1.51 (1.51 before) μB, with a net moment of 0.00 μB per formula unit."]}, "run_times": {"this_calculation": ["B3LYP single point with band energies (12 atoms, 40 k-points, bands at 8 k-points, spin-polarised): 39 s on 16 vCPUs (AMD EPYC)."]}}